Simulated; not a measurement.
{"material": "Pm-3n Mo₃Ga(111) on P2₁/m Ir₄Si₅(001)", "family": "joints between two conductors", "design": {"substrate": "Ir4Si5", "film": "Mo3Ga", "fit": 1}, "method": "One abrupt interface between two stoichiometric slabs in vacuum, at 0 K, with the film strained to the substrate. Each crystal was relaxed beforehand in r²SCAN+rVV10 in VASP. The learned potential PET-MAD ranked its faces and endings, and with D3 chose the arrangement, and but for a ferromagnet set the film's thinning and inner displacements and each slab's far face, which DFT holds as they are. r²SCAN+rVV10 in our DFT code (PAW, 480 eV, dipole correction) relaxed up to 6 Å on each side of the interface, and the same atoms of each slab alone, for up to three pairs of endings. The values are those of the pair with the highest work of separation less what its two cuts cost in the potential.", "check_against_measurements": {"summary": "The works were compared with published values for 30 pairs. The 6 pairs of solid elements, whose values rest on estimated surface energies, were 0.27 J/m² off (root mean square), but the 24 of a metal on a carbide, nitride or boride, mostly measured as liquid drops and then raised by 28% (the median by which the solid metals' calculated surface energies exceed their liquids' measured surface tensions), were 1.3 J/m² too high on average, and their differences hardly beat predicting none (1.15 against 1.26 J/m²). The work functions of 41 faces, nearly all of elements, were 0.31 eV off, and 0.11 eV too low on average. Works between other compounds, and the distance, are unchecked. About a fifth of the library was added after this comparison: most of its magnets, ordered alloys and semimetals, every crystal of over 24 atoms, and those with Pr, Nd or a noble gas.", "properties": {"work of separation": {"bar": "missed, with an error in a change of 1.18 J/m², against a bar of 0.45 and 1.44 for predicting no change", "least_change_taken_as_resolved": "1.45 J/m²"}, "contact potential": {"bar": "missed, with an error in a change of 0.41 eV, against a bar of 0.30 and 0.82 for predicting no change", "least_change_taken_as_resolved": "0.45 eV"}}}, "known_limit": "Where a line on other endings gives only their values, their warnings weren't printed. Such an ending may have a field, charge in its bands, next to no gap or rearranged atoms, as about half of those in a test of junctions did.", "warnings": ["Nothing tests whether the two crystals would react, or whether this interface could be grown. Other faces, endings or oxygen contents can give very different values."], "substrate": {"formula": "Ir4Si5", "space_group": "P2_1/m", "lattice_lengths_A": [5.893, 3.611, 12.346], "face": "(001)", "cells_in_the_ending": 1, "outer_planes_before_relaxing": "Si, Si at 1.0 Å, Ir₂ at 1.6 Å, Si at 2.7 Å", "bare_work_function_eV": 4.34}, "film": {"formula": "Mo3Ga", "space_group": "Pm-3n", "lattice_lengths_A": [4.935, 4.935, 4.935], "face": "(111)", "cells_in_the_ending": 1, "outer_planes_before_relaxing": "Mo₃, Ga at 0.7 Å, Mo₃ at 1.4 Å, Ga at 2.1 Å", "bare_work_function_eV": 4.05}, "fit": "1 cell of Mo₃Ga(111) on 2 of Ir₄Si₅(001), with [1-10] along [1-10], in 42.6 Å² and 72 atoms; the film is strained by +3.5% and −2.5% in the plane and −0.2% along its normal", "values": {"work_of_separation_J_per_m2": 4.67, "shortest_distance_across_A": 2.55, "contact_potential_eV": -0.29}, "standard_errors": {"work_of_separation_J_per_m2": 0.02, "contact_potential_eV": 0.31, "shortest_distance_across_A": 0.06}, "definitions": {"work_of_separation_J_per_m2": "The energy to part the interface into two relaxed slabs, with the film still strained.", "shortest_distance_across_A": "The shortest distance between an atom of the substrate and one of the film.", "contact_potential_eV": "The film's work function less the substrate's, on the bare faces that join.", "standard_errors": "Rough allowances for tied endings, a field in a slab or charge in r²SCAN's bands. They aren't statistical, and leave out the method's own error."}, "search": ["the learned potential PET-MAD, with D3's dispersion, relaxed 96 placings of 6 pairs of endings, and has a work of separation of 4.98 J/m² for this one", "Ir₄Si₅ ends, before relaxing and in one cell of its face, in Si, Si at 1.0 Å, Ir₂ at 1.6 Å, Si at 2.7 Å", "Mo₃Ga ends, before relaxing and in one cell of its face, in Mo₃, Ga at 0.7 Å, Mo₃ at 1.4 Å, Ga at 2.1 Å"], "other_endings": ["in the same DFT with Ir₄Si₅ ending in Ir, Si at 0.3 Å, Si at 1.1 Å, Si at 2.1 Å, which ranks 0.12 J/m² behind: contact potential −0.91 eV and work of separation 4.72 J/m²", "in the same DFT with Mo₃Ga ending in Ga, Mo₃ at 0.7 Å, Ga at 1.4 Å, Mo₃ at 2.1 Å, which ranks 0.25 J/m² behind: contact potential +0.00 eV and work of separation 4.42 J/m²", "another pair of endings ties with the first, in this ranking or in the potential's alone, so its values could have come first"], "bonding": "shortest distance across 2.55 Å (Mo–Si, the film's atom first); contacts within 1.17 times their covalent radii and 0.7 Å of both atoms' shortest: Mo–Si 35.2 per nm² at 2.55–2.95 Å, Mo–Ir 7.0 per nm² at 2.68–2.84 Å", "structure": {"cell_A": [[3.611, 5.893, 0.0], [-3.611, 5.893, 0.0], [0.0, 0.0, 38.4]], "symbols": "Si Ir Ir Si Si Si Ir Ir Si Si Ir Ir Si Si Ir Ir Si Si Si Ir Ir Si Si Si Ir Ir Si Si Ir Ir Si Si Ir Ir Si Si Ga Mo Mo Mo Ga Mo Mo Mo Ga Mo Mo Mo Ga Mo Mo Mo Ga Mo Mo Mo Ga Mo Mo Mo Ga Mo Mo Mo Ga Mo Mo Mo Ga Mo Mo Mo", "substrate_atoms": 36, "positions_from_the_learned_potential_A": [[-0.9, 6.39, 7.1], [0.9, 4.96, 7.46], [-0.9, 8.35, 8.53], [-2.71, 6.82, 8.87], [0.9, 4.14, 9.62], [-0.9, 7.34, 10.64], [-2.71, 6.02, 11.21], [-0.9, 9.6, 11.25], [0.9, 2.41, 12.32], [2.7, 5.32, 13.09], [-2.7, 6.57, 13.98], [-0.93, 8.96, 13.97], [0.9, 4.34, 14.92], [-0.96, 7.38, 15.72], [-2.6, 5.93, 16.71], [-0.9, 9.62, 16.72], [1.33, 2.21, 18.03], [2.67, 5.77, 18.19], [2.71, 6.39, 7.1], [-2.71, 4.96, 7.46], [-0.9, 2.45, 8.53], [0.9, 6.82, 8.87], [0.9, 10.03, 9.62], [2.71, 7.34, 10.64], [0.9, 6.02, 11.21], [-0.9, 3.71, 11.25], [0.9, 8.31, 12.32], [-0.9, 5.27, 13.1], [0.87, 6.58, 14.01], [-0.89, 3.02, 14.02], [0.92, 10.19, 14.89], [2.69, 7.1, 15.69], [0.7, 6.01, 16.76], [-0.49, 3.35, 16.77], [1.0, 8.33, 17.35], [-1.12, 5.05, 18.34], [-2.54, 6.16, 31.3], [-0.85, 9.97, 30.52], [0.27, 5.64, 30.53], [0.08, 2.85, 30.5], [1.07, 8.15, 29.96], [2.85, 6.11, 29.3], [-1.55, 4.74, 29.27], [-1.7, 7.73, 29.28], [1.06, 4.23, 28.41], [-0.77, 2.27, 27.83], [0.16, 9.63, 27.84], [0.17, 6.71, 27.83], [-2.55, 6.21, 27.15], [-0.77, 4.25, 26.41], [-1.61, 8.65, 26.4], [1.98, 5.75, 26.41], [1.06, 8.2, 25.71], [-0.74, 6.24, 24.99], [0.15, 1.81, 25.0], [0.16, 10.66, 24.99], [1.06, 4.28, 24.3], [-0.76, 8.22, 23.58], [1.99, 6.73, 23.58], [-1.63, 3.82, 23.59], [-2.55, 6.27, 22.84], [-0.73, 10.21, 22.18], [0.15, 5.8, 22.2], [0.16, 2.81, 22.18], [1.05, 8.26, 21.54], [2.84, 6.33, 20.74], [-1.67, 4.78, 20.79], [-1.62, 7.74, 20.67], [1.06, 4.32, 20.19], [-0.86, 2.61, 19.42], [-0.02, 9.57, 19.39], [0.44, 6.78, 19.42]], "relaxed_positions_A": [[-0.9, 6.39, 7.1], [0.9, 4.96, 7.46], [-0.9, 8.35, 8.53], [-2.71, 6.82, 8.87], [0.9, 4.14, 9.62], [-0.9, 7.34, 10.64], [-2.71, 6.02, 11.21], [-0.9, 9.6, 11.25], [0.9, 2.41, 12.32], [2.69, 5.33, 13.1], [-2.7, 6.61, 14.01], [-0.87, 8.98, 13.98], [0.87, 4.28, 14.87], [-0.98, 7.36, 15.72], [-2.74, 6.07, 16.8], [-0.87, 9.58, 16.71], [1.65, 2.14, 18.23], [2.53, 5.78, 18.25], [2.71, 6.39, 7.1], [-2.71, 4.96, 7.46], [-0.9, 2.45, 8.53], [0.9, 6.82, 8.87], [0.9, 10.03, 9.62], [2.71, 7.34, 10.64], [0.9, 6.02, 11.21], [-0.9, 3.71, 11.25], [0.9, 8.31, 12.32], [-0.96, 5.25, 13.1], [0.8, 6.55, 13.99], [-0.99, 3.02, 14.06], [0.89, 10.27, 14.99], [2.58, 7.04, 15.59], [0.65, 5.91, 16.72], [-0.15, 3.03, 16.84], [1.1, 8.26, 17.37], [-1.09, 4.87, 18.2], [-2.45, 6.16, 31.33], [-0.76, 9.98, 30.56], [0.36, 5.65, 30.57], [0.17, 2.86, 30.54], [1.16, 8.15, 29.99], [2.94, 6.11, 29.34], [-1.46, 4.75, 29.3], [-1.61, 7.74, 29.32], [1.15, 4.24, 28.45], [-0.68, 2.27, 27.87], [0.25, 9.64, 27.88], [0.26, 6.72, 27.87], [-2.46, 6.22, 27.18], [-0.68, 4.25, 26.45], [-1.52, 8.66, 26.43], [2.07, 5.76, 26.45], [1.16, 8.21, 25.74], [-0.65, 6.25, 25.03], [0.24, 1.82, 25.04], [0.25, 10.67, 25.03], [1.15, 4.29, 24.33], [-0.64, 8.22, 23.63], [2.08, 6.75, 23.61], [-1.54, 3.8, 23.62], [-2.43, 6.27, 22.88], [-0.63, 10.2, 22.21], [0.26, 5.79, 22.2], [0.23, 2.83, 22.2], [1.13, 8.27, 21.52], [2.96, 6.31, 20.79], [-1.52, 4.79, 20.76], [-1.54, 7.75, 20.73], [1.19, 4.3, 20.16], [-0.74, 2.48, 19.4], [0.2, 9.73, 19.29], [0.39, 6.75, 19.43]], "largest_force_eV_per_A": 0.055}, "run_times": ["structure search with the learned potential PET-MAD and D3 (72 atoms): 311 s on 16 vCPUs (AMD EPYC).", "r²SCAN+rVV10 relaxation of a slab in our DFT code, 7 runs (36 to 72 atoms): 51 to 644 s each on 16 vCPUs (AMD EPYC, Intel Xeon).", "r²SCAN+rVV10 single point of a slab in our DFT code, 7 runs (36 to 72 atoms): 37 to 191 s each on 16 vCPUs (AMD EPYC, Intel Xeon)."]}